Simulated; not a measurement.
{"title": "Ir dissolved in V₂N", "series": ["Guests in V₂N, between the sites", "Guests in V₂N, on the N site", "Guests in V₂N, on the V site", "Ir in conducting nitrides, between the sites", "Ir in conducting nitrides, on a metal's site", "Ir in conducting nitrides, on a non-metal's site"], "method": "Plane-wave PAW DFT in our DFT code, in a neutral periodic cell of the ideal crystal, of fixed size, at 0 K, with no zero-point energy or spin–orbit coupling. The learned potential PET-MAD-S 1.6 proposed starting structures, and gives none of the values. r²SCAN relaxed them with quicker settings: a 2×2×2 k-mesh, a smearing of 0.2 eV, coarser grids, larger cores for a host's late metals, and plane waves that fade out around 390 eV. r²SCAN's energies are single points at those structures, on a 6×6×6 mesh (interpolated from a coarser one) with that cutoff at 570 eV and a search for lower electronic and magnetic states, and are extrapolated from a smearing of 0.1 eV to none. PBEsol, RPBE and optB86b-vdW gave single points on the coarse mesh, with spin only where r²SCAN has moments and with those structures stretched to each one's own lattice, and take r²SCAN's correction for the mesh.", "definitions": "A solution energy is that of putting one guest atom in the crystal, and is positive where that costs energy. The guest comes from face-centred cubic Ir. A removed host atom goes to a reservoir at either of two limits. Each is where the host meets that pure element (body-centred cubic V; N₂ gas) or, if that comes first, where the other element's vacancies cost nothing. Each method has its own limits, which are named as in r²SCAN. These are outer bounds, which ignore antisites, the host's other compounds and any that the guest would form. A relaxation volume is by how much the defect would swell the crystal at a fixed shape (which the bulk modulus also assumes), from the cell's pressure. The strain energy is roughly what that swelling would take off the solution energy, and hasn't been taken off. A route's highest saddle includes the making of any vacancy, and so is its activation energy in equilibrium, along its easiest direction. Routes and sites that aren't listed aren't compared, and may be lower.", "known_errors": "These solution energies haven't been checked against measurements. Interstitials' barriers in compounds haven't been checked against measurements. In compounds, activation energies were on average 51% off the measured ones, and 9 of 10 were too high. That misses our mark for the values. In tests, a final mesh 1.6 times as dense moved 9 solution energies by 0.03 eV on average (0.9% of their size, and 0.06 eV at most). Cells of twice the size moved 15 solution energies by 0.05 eV on average (1.4% of their size, and 0.19 eV at most). VASP in our DFT code's place moved 9 solution energies by 0.01 eV on average (0.3% of their size, and 0.03 eV at most).", "host": {"name": "V₂N", "structure": "ε-Fe₂N type, a hexagonal metal with half its octahedral holes filled", "space_group": "P-31m (162)", "r²SCAN lattice constants, Å": [4.876, 4.876, 4.515], "r²SCAN bulk modulus, GPa": 287, "supercell": "108 sites, at least 10.75 Å from their images", "formation energy, eV per atom": {"r²SCAN": -1.1, "PBEsol": -1.12, "RPBE": -0.85, "optB86b-vdW": -1.09}, "r²SCAN mean Bader charges, e": {"V": 0.89, "N": -1.79}, "r²SCAN chemical potentials, in eV from the pure elements'": {"V-rich": {"V": 0.0, "N": -3.29}, "N-rich": {"V": -1.64, "N": 0.0}}}, "sites": {"on the V site": {"solution energy, eV": {"against pure V": {"r²SCAN": 2.79, "PBEsol": 2.74, "RPBE": 2.6, "optB86b-vdW": 2.68}, "V-rich": {"r²SCAN": 2.79, "PBEsol": 2.74, "RPBE": 2.6, "optB86b-vdW": 2.68}, "N-rich": {"r²SCAN": 1.14, "PBEsol": 1.05, "RPBE": 1.32, "optB86b-vdW": 1.04}}, "agreement": "r²SCAN, PBEsol, RPBE and optB86b-vdW put its value against pure V from 2.60 to 2.79 eV, a spread of 7% of r²SCAN's value.", "in r²SCAN": {"guest's nearest atoms' distances, Å": {"N": [2.0, 2.11, 2.11]}, "guest's Bader charge, e": -0.56, "guest's Bader volume, Å³": 17.9, "guest's moment, μB": 0.0, "relaxation volume, Å³": 2.7, "those distances in the perfect crystal, Å": {"N": [1.98, 1.98, 1.98]}, "guest's distance from the site, Å": 0.06, "largest move of a host atom, Å": 0.09, "strain energy of the fixed cell, eV": 0.01, "atoms around the guest (x y z from it, Å)": "N -0.83 1.43 1.14; N 1.71 -0.01 -1.24; N -0.84 -1.49 -1.24; V 0.85 1.38 2.20; V -1.62 -0.04 2.20; V 2.42 1.35 -0.02; V -2.38 -1.42 -0.02; V 0.01 2.79 -0.02; V -2.42 1.38 -0.02; V 0.84 -1.46 2.23; V 2.47 -1.41 -0.05; V -0.01 -2.84 -0.05; V 0.83 -1.44 -2.33; V 0.87 1.37 -2.36; V -1.62 -0.07 -2.36; N 1.64 2.77 -1.18; N -3.22 -0.04 -1.18; N 1.63 -2.83 1.06"}}, "on the N site": {"solution energy, eV": {"against pure N": {"r²SCAN": 6.31, "PBEsol": 6.72, "RPBE": 5.51, "optB86b-vdW": 6.4}, "V-rich": {"r²SCAN": 3.03, "PBEsol": 3.35, "RPBE": 2.97, "optB86b-vdW": 3.12}, "N-rich": {"r²SCAN": 6.31, "PBEsol": 6.72, "RPBE": 5.51, "optB86b-vdW": 6.4}}, "agreement": "r²SCAN, PBEsol, RPBE and optB86b-vdW put its value against pure N from 5.51 to 6.72 eV, a spread of 19% of r²SCAN's value.", "in r²SCAN": {"guest's nearest atoms' distances, Å": {"V": [2.21, 2.21, 2.21, 2.65, 2.65, 2.65]}, "guest's Bader charge, e": -1.95, "guest's Bader volume, Å³": 21.0, "guest's moment, μB": 0.0, "relaxation volume, Å³": 15.2, "those distances in the perfect crystal, Å": {"V": [1.98, 1.98, 1.98, 1.98, 1.98, 1.98]}, "guest's distance from the site, Å": 0.97, "largest move of a host atom, Å": 0.58, "strain energy of the fixed cell, eV": 0.18, "atoms around the guest (x y z from it, Å)": "V -1.10 -1.91 0.03; V 2.21 0.00 0.03; V -1.10 1.91 0.03; V 0.83 -1.44 -2.06; V 0.83 1.44 -2.06; V -1.66 0.00 -2.06; V 0.82 -1.43 2.38; V -1.65 0.00 2.38; V 0.82 1.43 2.38; N 2.52 -1.44 1.30; N 2.52 1.44 1.30; N -0.01 -2.90 1.30; N -2.51 1.46 1.30; N -0.01 2.90 1.30; N -2.51 -1.46 1.30; V 1.61 -2.79 0.16; V 1.61 2.79 0.16; V -3.22 0.00 0.16; N 0.00 0.00 3.49", "each Wyckoff site's energy over the lowest, with the quicker settings, eV": [["1a", 0.0], ["2d", 0.69]]}}, "added, as an interstitial": {"solution energy, eV": {"r²SCAN": 4.61, "PBEsol": 4.78, "RPBE": 4.36, "optB86b-vdW": 4.5}, "agreement": "r²SCAN, PBEsol, RPBE and optB86b-vdW put it from 4.36 to 4.78 eV, a spread of 9% of r²SCAN's value.", "in r²SCAN": {"form": "The guest lies off the sites, 1.17 Å from the nearest. Empty or shared site: N (1.2 Å from the guest). An atom of N (3.3 Å from the guest) lies off the sites, 1.96 Å from an atom of V.", "guest's nearest atoms' distances, Å": {"V": [2.2, 2.2, 2.2, 2.71, 2.71, 2.72, 2.75, 2.75, 2.76]}, "guest's Bader charge, e": -1.86, "guest's Bader volume, Å³": 20.3, "guest's moment, μB": 0.0, "relaxation volume, Å³": 20.0, "atoms around the guest (x y z from it, Å)": "V -2.20 -0.02 -0.06; V 1.14 -1.87 -0.07; V 1.09 1.91 -0.05; V -0.82 -1.39 2.18; V -0.79 1.41 2.18; V 1.62 -0.01 2.18; V -0.82 -1.41 -2.21; V -0.81 1.43 -2.21; V 1.65 -0.01 -2.21; N -2.53 -1.48 1.13; N -0.01 2.93 1.13; N 2.56 -1.45 1.13; N -0.01 -2.92 -1.21; N -2.52 1.48 -1.21; N 2.55 1.45 -1.21; V -1.60 -2.85 0.00; N 0.01 0.00 -3.27; V -1.66 2.83 0.00; V 3.29 0.04 0.00; N 0.01 0.00 3.34", "strain energy of the fixed cell, eV": 0.32}}}, "compared": {"V-rich": {"lowest of these sites": {"r²SCAN": "V site", "PBEsol": "V site", "RPBE": "V site", "optB86b-vdW": "V site"}, "each route's highest saddle over the guest on its lowest site, eV": {"as an interstitial": {"r²SCAN": 4.55, "PBEsol": 4.64, "RPBE": 4.43, "optB86b-vdW": 4.35}, "by V vacancies": {"r²SCAN": 4.86, "PBEsol": 5.28, "RPBE": 4.55, "optB86b-vdW": 5.02}}, "lowest of these routes": {"r²SCAN": "as an interstitial", "PBEsol": "as an interstitial", "RPBE": "as an interstitial", "optB86b-vdW": "as an interstitial"}}, "N-rich": {"lowest of these sites": {"r²SCAN": "V site", "PBEsol": "V site", "RPBE": "V site", "optB86b-vdW": "V site"}, "each route's highest saddle over the guest on its lowest site, eV": {"as an interstitial": {"r²SCAN": 6.19, "PBEsol": 6.32, "RPBE": 5.71, "optB86b-vdW": 6.0}, "by V vacancies": {"r²SCAN": 3.22, "PBEsol": 3.59, "RPBE": 3.27, "optB86b-vdW": 3.37}}, "lowest of these routes": {"r²SCAN": "by V vacancies", "PBEsol": "by V vacancies", "RPBE": "by V vacancies", "optB86b-vdW": "by V vacancies"}}}, "run_times": ["r²SCAN relaxation of the perfect supercell, in our DFT code (108 atoms): 55 s on 16 vCPUs (AMD EPYC).", "r²SCAN single points at the full cutoff, on the fine mesh with a search for lower electronic states, and on the coarse mesh, in our DFT code, 7 runs (108 to 109 atoms): 38 to 71 s each on one H100.", "single points in PBEsol, RPBE, optB86b-vdW, in our DFT code, 4 runs (108 to 109 atoms): 10 to 25 s each on one H100.", "relaxations of a reference crystal or molecule in each functional, in our DFT code, 8 runs (1 to 9 atoms): 5 to 78 s each on 8 vCPUs (AMD EPYC, AMD EPYC 9755).", "a search for single sites' forms with the learned potential PET-MAD-S 1.6, which only proposes structures, 2 runs (108 atoms): 93 to 139 s each on 4 vCPUs (AMD EPYC).", "r²SCAN relaxations of one site, in our DFT code, 2 runs (108 atoms): 337 to 372 s each on 8 vCPUs (AMD EPYC 9755).", "a search for forms and paths with the learned potential PET-MAD-S 1.6, which only proposes structures (109 atoms): 2,452 s on 8 vCPUs (AMD EPYC).", "a stretch of the search for the lowest path, which is many r²SCAN relaxations and elastic bands, in our DFT code (109 atoms): 532 s on one H100."]}